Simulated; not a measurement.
{"formula": "GaAlAs2", "space_group": "I-42d", "property": "point defect", "of": {"defect": "Si on Al's site"}, "method": {"name": "DD-RSH-CAM supercell at one k-point, with the atoms held where r²SCAN left them after a search in PBEsol, and corrected for its size", "program": "VASP 6.6.1, with our DFT code for the band gap and the permittivities, and pydefect 0.10.1 for the correction", "known_error": "Seventeen donors' levels were 0.19 eV from measured ones on average, but the six deeper than 0.1 eV were 0.4 off and the worst 1.7."}, "notes": ["Charges from +1 to −1 were calculated, in a supercell of 48 atoms whose images lie 10.6 Å apart. There, at one mean-value k-point, away from Γ, VASP relaxed twelve defect structures with PBEsol, and then, with r²SCAN, the best at each charge that the defect held. A relaxation stops, often at its first step in the second functional, once it is predicted to gain under 4 meV more in the first or 8 meV in the second, and that gain is counted. One that runs out of steps may have up to 50 meV left. The size correction (after Kumagai and Oba) uses a static permittivity of 11.7.", "Only the nearest neighbours are listed, so longer bonds may be left out.", "The remaining notes are on the crystal's structure and ground state.", "The gap in r²SCAN is typically 20 to 30% too narrow, by our tests."], "caution": "Some of these results are doubtful; see the notes after them.", "structure": {"cell": {"a": 5.672, "c": 11.349}, "sites": [["Ga", "4a", 0, 0, 0], ["Al", "4b", 0, 0, 0.5], ["As", "8d", 0.2501, 0.25, 0.125]], "relaxed_in": "r²SCAN", "starting_structure": "a calculated one from the Alexandria database"}, "values": {"host_band_gap_eV": 2.13, "stable_charges": [1, 0], "transition_levels": [{"charges": "+1/0", "above_valence_band_eV": null, "below_conduction_band_eV": null}]}, "ground_state": {"method": "r²SCAN", "program": "our DFT code", "energy_above_hull_meV_per_atom": 4, "magnetic_order": "none"}, "notes_on_the_results": {"notes": ["VASP then ran DD-RSH-CAM on three of the defect's structures and on the perfect cell, with the atoms held. Those are the states that were stable in r²SCAN or might become so, and the hybrid hasn't tested any other charge. The valence-band top is the perfect cell's highest level, moved by r²SCAN's step from its k-point to the true top, and the gap of 2.1 eV is DD-RSH-CAM's by our DFT code. DD-RSH-CAM's share of exact exchange falls from 100% at short range to 10% at long range, which is the inverse of the crystal's electronic permittivity, and is half way between at 0.4 Å.", "A carrier is widely spread in the hybrid. In so small a cell its exchange with itself and the size correction then make its level too deep, so that isn't settled.", "As the Fermi level rises through the gap, the defect's charge goes from +1 to 0. (+1/0) isn't settled, and came out 1.94 eV above the valence-band top and 0.19 eV below the conduction-band bottom. No negative state was found to be stable in the gap (though the crossing (0/−1) lies only 0.17 eV inside the conduction band).", "Counting from the valence-band top, the study from r²SCAN's energies, in HSE06's gap of 2.1 eV, has (+1/0) at 1.90 eV; (0/−1) at 2.03 eV. That puts (+1/0) 0.17 eV and (0/−1) 0.05 eV below HSE06's conduction-band bottom.", "At a charge of +1, it has 4 As at 2.40 Å, where Al had 4 As at 2.46 Å. At a charge of 0, with one unpaired electron and 38% of the atoms' spin on one Si and two Ga, it has 4 As at 2.40 Å, where Al had 4 As at 2.46 Å.", "At a charge of 0 a carrier has a wide orbital, which in so small a cell gains up to 0.19 eV too much by exchange with itself, so it may be bound that much less.", "Another form of this crystal is 1 meV per atom lower, so this one may be unstable to a distortion that this supercell can't hold."]}, "run_times": {"this_property": ["Our DFT code, r²SCAN DFPT permittivity and Born charges with their ground state (8 atoms, 75 k-points, 7×7×7 k-mesh for the density and further k-points of its own for the field's response): 2.0 min on 4 vCPUs (AMD EPYC).", "Our DFT code, RPA@r²SCAN dielectric matrix at one q-point with its ground state (8 atoms, 4 k-points, 762 empty bands, 150 eV screening cutoff): 14 s on 16 vCPUs (AMD EPYC).", "Our DFT code, DD-RSH-CAM single point (8 atoms, 75 k-points): 30 s on 16 vCPUs (AMD EPYC).", "Our DFT code, DD-RSH-CAM's screened stand-in single point with band energies (8 atoms, 75 k-points, bands at 3 k-points): 57 s on 16 vCPUs (AMD EPYC).", "Our DFT code, r²SCAN single point (8 atoms, 75 k-points): 6 s on 4 vCPUs (AMD EPYC).", "Our DFT code, HSE06 single point with band energies (8 atoms, 75 k-points, bands at 3 k-points): 44 s on 16 vCPUs (AMD EPYC).", "Our DFT code, r²SCAN single point with band energies (8 atoms, 5×5×5 k-mesh, bands at 4 k-points): 7 s on 4 vCPUs (AMD EPYC).", "Our DFT code, r²SCAN DFPT Γ-point phonons, permittivity and Born charges with their ground state (8 atoms, 75 k-points, 7×7×7 k-mesh for the density and further k-points of its own for the field's response): 45 s on 16 vCPUs (AMD EPYC).", "pydefect, finite-size charge corrections, 13 runs: 2 to 3 s each on 4 vCPUs (AMD EPYC), summing to 29 s.", "Its runs, timed or not, include those on the perfect crystal, and the semilocal search for the defect's structures."]}}